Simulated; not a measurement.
{"material": "amorphous SiO₂/largely crystalline HfO₂ with an oxide layer of 75% Y and 25% Sr", "family": "dipole layers between amorphous silica and largely crystalline hafnia", "design": {"dopant": "Sr", "codopant": "Y", "share": 75}, "added_cations_1e14_per_cm2": {"Sr": 1.81, "Y": 5.44}, "method": "Learned potentials made this structure. NEP89 quenched the two films, and PET-MAD relaxed them, and then, with every mass set to 25 u, melted the middle of the stack at 5000 K, held it at 3200 K for 4.5 ps, cooled it to 1400 K in 9 ps and then to 100 K, and relaxed it. r²SCAN at 500 eV (PAW, Γ point, dipole correction) then relaxed it for up to 12 steps, towards 0.12 eV/Å. Atoms tagged 0 stayed where the potentials put them, and those tagged 2 moved as one body. The undoped stacks' and crystalline oxides' values were calculated beforehand in the DFT code, with the same PAW files. A threshold shift is the vacuum step of a blank, which is the same stack with a layer of HfO₂, less this stack's.", "check_against_measurements": "This method missed its check: for six elements, differences between mean shifts were 0.32 V off, where 0.25 was allowed and predicting no change gives 0.44. That supports a large change's direction, and not its size. The other quantities are unchecked. Measured with Sr alone, in other stacks: the most negative of five caps of unknown dose (Kirsch et al., Applied Physics Letters, 2008), whose shifts were 0.25 to 0.6 V in size (Sivasubramani et al., VLSI Symposium 2007). Measured with Y alone, in other stacks: −0.14 V for 0.1 nm of its oxide, and −0.22 V for 0.7 nm (Zheng et al., IEEE Transactions on Electron Devices, 2022).", "limits": "There is no silicon channel, gate metal or fixed charge, and the layer was put at the interface by hand. The potentials have no explicit long-range electrostatics. PET-MAD's energies favour large dipoles more than r²SCAN's do, so it probably exaggerates differences between layers. The slab's free faces can set its gap. The melt's height is fixed by an assumed volume for each oxide, which the added thickness mostly repeats.", "note": "This is one small glass. Its step scatters from glass to glass by 0.6 to 1.2 V, depending on the layer, so only the mean of many is a prediction. A state's shares are as the DFT code divides it among the atoms, and another division would give other shares.", "zero_of_the_shifts": "The blank only adds HfO₂ to HfO₂, which should shift nothing, yet its vacuum step lies 0.26 ± 0.05 V from that of the stack with no layer, for an unknown cause. So the zero of these shifts is unsure by about that much, and those from the blank were mostly more negative than the measured ones.", "threshold_shift_of_all_cells_V": {"mean": -0.587, "standard_error": 0.08, "cells": 128, "mean_from_the_stack_with_no_layer": -0.322}, "r2SCAN": {"vacuum_step_hafnia_less_silica_eV": -0.115, "slab_gap_eV": 3.971, "highest_filled_state_shares": {"Si": 0.0, "O": 0.93, "Hf": 0.01, "Sr": 0.02, "Y": 0.03}, "lowest_empty_state_shares": {"Si": 0.22, "O": 0.67, "Hf": 0.03, "Sr": 0.01, "Y": 0.07}, "threshold_shift_V": -1.512, "largest_force_left_eV_per_angstrom": 0.1, "dopants": {"Sr": {"effective_coordination_number": 5.04, "oxygen_bond_angstrom": 2.502, "share_of_its_oxygens_on_Si": 0.11, "share_of_its_oxygens_on_Hf": 0.78}, "Y": {"effective_coordination_number": 4.87, "oxygen_bond_angstrom": 2.231, "share_of_its_oxygens_on_Si": 0.35, "share_of_its_oxygens_on_Hf": 0.65}}, "Si_O_Si_bridges": 44, "oxygens_on_one_Si": 8, "O_O_bonds": 0}, "structure_from_the_learned_potentials": {"cell_angstrom": [10.5, 10.5, 29.0], "elements": "Si Si O O Si O O Si O Si Si Si O O O O Si Si O O O O Si O O O O O Si O Si O O O O O Si O Si O Si O O O O O O O O O Si O Si Si Si Si O Si O O O O O Si Si O O O O O O Si O O O O O O Hf O O O O O Hf O O Hf O Hf O O Hf O O O Hf Hf O Hf Hf O O Hf O O O O Hf Hf O Hf Hf Hf O O O O Hf O O O O O O O Hf O Hf Hf O O Hf O O O O Hf Hf Hf O Hf O O O O Sr Sr Y O O Y O Y O Y O O O O Y Y O", "tags": "1001111011100101110100101010010110101001110001111110100011100001001110101122122121122222211111211212222112122221212111122211111121222121212111221111111111111111111", "positions_angstrom": [[7.867, 5.622, 13.689], [10.06, 7.42, 6.221], [2.42, 7.739, 7.359], [3.581, 8.108, 9.717], [9.619, 10.174, 12.96], [0.76, 3.554, 9.345], [5.819, 6.348, 10.849], [6.4, 3.985, 6.767], [6.662, 0.26, 10.938], [1.256, 1.463, 11.993], [6.256, 3.49, 12.216], [7.18, 6.887, 5.915], [9.618, 8.591, 7.273], [1.886, 0.741, 10.635], [2.889, 2.609, 8.283], [0.651, 9.275, 9.455], [10.375, 3.628, 10.662], [7.763, 3.51, 9.439], [6.654, 5.325, 5.825], [0.42, 4.642, 11.819], [2.307, 5.9, 5.564], [6.117, 7.909, 5.184], [4.574, 5.386, 11.074], [0.992, 3.598, 6.758], [4.175, 4.402, 9.868], [8.722, 7.001, 5.355], [0.089, 6.984, 10.834], [6.251, 1.048, 8.331], [8.091, 9.01, 7.638], [6.645, 6.649, 13.79], [3.432, 8.661, 8.21], [9.697, 9.258, 11.617], [2.193, 2.448, 12.795], [0.709, 1.144, 8.205], [6.623, 3.448, 10.622], [4.889, 4.062, 7.337], [10.383, 6.135, 12.203], [2.571, 5.163, 8.038], [4.986, 8.916, 5.809], [1.87, 8.573, 11.691], [1.54, 0.104, 9.152], [9.344, 9.214, 14.219], [0.806, 8.001, 5.317], [0.138, 6.085, 6.982], [6.625, 2.439, 6.186], [6.546, 9.884, 13.457], [4.874, 4.33, 12.314], [0.687, 6.394, 13.578], [8.266, 1.928, 9.39], [8.978, 4.271, 10.173], [3.308, 7.898, 11.317], [2.778, 10.134, 8.202], [0.465, 8.55, 10.873], [1.266, 2.675, 8.092], [3.678, 4.028, 8.404], [6.469, 0.862, 6.706], [3.248, 6.243, 11.588], [6.907, 0.629, 12.522], [6.093, 1.994, 12.83], [7.447, 4.266, 7.966], [7.717, 10.283, 6.65], [4.834, 8.659, 7.415], [3.55, 8.438, 5.122], [7.308, 0.605, 9.476], [1.484, 5.181, 6.812], [7.299, 7.582, 7.4], [10.411, 2.199, 11.395], [7.952, 9.639, 9.129], [7.398, 4.122, 13.202], [5.354, 0.035, 5.782], [8.78, 6.266, 12.482], [2.321, 7.546, 5.744], [2.536, 7.907, 20.214], [6.417, 4.106, 16.553], [3.706, 4.458, 23.826], [6.152, 7.952, 23.874], [7.88, 0.947, 20.161], [6.471, 6.2, 22.062], [7.588, 0.952, 22.342], [6.568, 1.171, 16.357], [3.75, 6.197, 21.866], [10.479, 0.924, 19.986], [2.573, 4.495, 20.18], [9.005, 9.7, 21.865], [7.589, 4.451, 22.348], [8.959, 7.952, 23.823], [3.705, 0.953, 23.817], [2.34, 7.949, 22.344], [6.146, 0.947, 23.867], [0.021, 6.318, 15.654], [2.883, 0.972, 20.119], [0.603, 0.376, 13.104], [9.315, 9.738, 19.66], [7.77, 6.206, 18.324], [8.953, 0.954, 23.818], [5.445, 2.438, 18.673], [1.306, 7.989, 18.226], [10.253, 6.2, 23.451], [1.056, 4.714, 15.734], [2.34, 4.451, 22.348], [5.005, 9.698, 23.446], [6.47, 2.702, 22.06], [1.225, 9.7, 22.064], [6.548, 4.487, 18.542], [8.03, 2.77, 18.184], [6.15, 4.447, 23.878], [7.862, 4.417, 20.216], [8.999, 2.705, 21.866], [5.002, 6.198, 23.454], [2.336, 0.952, 22.346], [3.75, 2.708, 21.867], [9.216, 6.208, 19.697], [7.591, 7.95, 22.348], [3.866, 2.908, 19.821], [1.221, 6.199, 22.057], [0.145, 9.881, 17.935], [7.97, 9.698, 18.081], [2.627, 9.574, 18.236], [9.394, 2.721, 19.726], [8.957, 4.458, 23.824], [3.753, 9.698, 21.861], [1.22, 2.7, 22.056], [10.388, 7.954, 19.708], [5.072, 7.889, 19.933], [0.151, 2.569, 18.075], [1.013, 8.031, 16.121], [1.49, 1.03, 18.36], [7.884, 8.026, 20.184], [10.252, 9.699, 23.453], [3.888, 6.22, 19.69], [0.902, 7.948, 23.874], [0.896, 0.952, 23.875], [5.002, 2.7, 23.453], [2.798, 2.769, 18.15], [0.9, 4.448, 23.874], [10.355, 4.531, 19.781], [3.709, 7.951, 23.816], [3.832, 9.528, 19.795], [10.251, 2.701, 23.451], [6.557, 7.944, 18.484], [5.089, 4.54, 19.999], [6.785, 0.961, 18.403], [6.476, 9.699, 22.054], [8.999, 6.202, 21.865], [6.388, 8.216, 16.515], [1.959, 0.986, 16.398], [4.222, 2.294, 16.169], [5.17, 6.11, 15.747], [2.239, 4.422, 13.73], [2.582, 6.371, 18.119], [8.748, 5.392, 15.026], [8.159, 2.836, 16.007], [5.303, 6.178, 18.145], [0.463, 10.218, 15.675], [10.382, 6.272, 17.713], [7.516, 9.819, 15.596], [8.508, 0.844, 12.722], [3.763, 4.314, 15.032], [4.468, 8.515, 12.197], [9.154, 0.947, 15.687], [6.48, 7.985, 12.071], [1.322, 4.464, 18.087], [5.442, 10.055, 18.748]]}, "structure_after_r2SCAN": {"cell_angstrom": [10.5, 10.5, 29.0], "elements": "Si Si O O Si O O Si O Si Si Si O O O O Si Si O O O O Si O O O O O Si O Si O O O O O Si O Si O Si O O O O O O O O O Si O Si Si Si Si O Si O O O O O Si Si O O O O O O Si O O O O O O Hf O O O O O Hf O O Hf O Hf O O Hf O O O Hf Hf O Hf Hf O O Hf O O O O Hf Hf O Hf Hf Hf O O O O Hf O O O O O O O Hf O Hf Hf O O Hf O O O O Hf Hf Hf O Hf O O O O Sr Sr Y O O Y O Y O Y O O O O Y Y O", "tags": "1001111011100101110100101010010110101001110001111110100011100001001110101122122121122222211111211212222112122221212111122211111121222121212111221111111111111111111", "positions_angstrom": [[7.893, 5.754, 13.627], [10.06, 7.42, 6.221], [2.42, 7.739, 7.359], [3.591, 8.098, 9.702], [9.683, 10.24, 12.902], [0.79, 3.594, 9.323], [5.8, 6.413, 10.766], [6.4, 3.985, 6.767], [6.649, 0.336, 10.89], [1.298, 1.574, 11.922], [6.327, 3.555, 12.211], [7.18, 6.887, 5.915], [9.618, 8.591, 7.273], [1.932, 0.806, 10.594], [2.889, 2.609, 8.283], [0.648, 9.326, 9.418], [10.388, 3.689, 10.627], [7.79, 3.524, 9.423], [6.654, 5.325, 5.825], [0.383, 4.727, 11.773], [2.307, 5.9, 5.564], [6.117, 7.909, 5.184], [4.602, 5.412, 11.04], [0.992, 3.598, 6.758], [4.187, 4.393, 9.861], [8.722, 7.001, 5.355], [0.055, 7.027, 10.663], [6.251, 1.048, 8.331], [8.091, 9.01, 7.638], [6.643, 6.739, 13.709], [3.432, 8.661, 8.21], [9.724, 9.278, 11.593], [2.209, 2.614, 12.676], [0.709, 1.144, 8.205], [6.683, 3.474, 10.618], [4.889, 4.062, 7.337], [10.329, 6.237, 12.065], [2.571, 5.163, 8.038], [4.986, 8.916, 5.809], [1.869, 8.577, 11.628], [1.559, 0.133, 9.149], [9.454, 9.338, 14.208], [0.806, 8.001, 5.317], [0.138, 6.085, 6.982], [6.625, 2.439, 6.186], [6.595, 9.932, 13.371], [4.951, 4.386, 12.278], [0.663, 6.648, 13.368], [8.296, 1.945, 9.343], [9.003, 4.32, 10.101], [3.306, 7.897, 11.302], [2.778, 10.134, 8.202], [0.467, 8.573, 10.816], [1.266, 2.675, 8.092], [3.678, 4.028, 8.404], [6.469, 0.862, 6.706], [3.25, 6.236, 11.565], [6.945, 0.687, 12.465], [6.16, 2.06, 12.82], [7.447, 4.266, 7.966], [7.717, 10.283, 6.65], [4.834, 8.659, 7.415], [3.55, 8.438, 5.122], [7.333, 0.63, 9.454], [1.484, 5.181, 6.812], [7.299, 7.582, 7.4], [10.417, 2.255, 11.335], [7.953, 9.647, 9.122], [7.468, 4.205, 13.2], [5.354, 0.035, 5.782], [8.723, 6.35, 12.328], [2.321, 7.546, 5.744], [2.772, 8.347, 19.929], [6.532, 4.506, 16.302], [3.972, 4.908, 23.557], [6.417, 8.402, 23.605], [8.136, 1.389, 19.889], [6.737, 6.65, 21.793], [7.854, 1.402, 22.073], [6.774, 1.564, 16.12], [4.016, 6.647, 21.596], [10.725, 1.356, 19.722], [2.817, 4.946, 19.905], [9.271, 10.15, 21.596], [7.855, 4.901, 22.079], [9.225, 8.402, 23.554], [3.971, 1.403, 23.548], [2.606, 8.399, 22.074], [6.412, 1.398, 23.598], [0.128, 6.752, 15.466], [3.118, 1.411, 19.849], [0.67, 0.454, 12.991], [9.562, 10.167, 19.402], [8.007, 6.637, 18.051], [9.219, 1.404, 23.549], [5.688, 2.843, 18.461], [1.555, 8.417, 17.982], [10.519, 6.65, 23.182], [1.164, 5.154, 15.553], [2.606, 4.901, 22.079], [5.27, 10.148, 23.176], [6.736, 3.152, 21.79], [1.491, 10.151, 21.795], [6.778, 4.915, 18.275], [8.262, 3.202, 17.897], [6.416, 4.897, 23.608], [8.11, 4.846, 19.936], [9.264, 3.155, 21.596], [5.268, 6.649, 23.184], [2.602, 1.402, 22.077], [4.015, 3.158, 21.598], [9.454, 6.647, 19.431], [7.857, 8.4, 22.078], [4.1, 3.348, 19.561], [1.487, 6.65, 21.787], [0.38, 10.296, 17.692], [8.202, 10.12, 17.802], [2.874, 10.002, 17.948], [9.626, 3.165, 19.458], [9.223, 4.908, 23.554], [4.019, 10.148, 21.592], [1.486, 3.151, 21.787], [10.636, 8.395, 19.468], [5.299, 8.331, 19.694], [0.392, 3.002, 17.829], [1.225, 8.402, 15.862], [1.724, 1.476, 18.112], [8.132, 8.474, 19.914], [10.518, 10.149, 23.184], [4.122, 6.654, 19.439], [1.167, 8.398, 23.604], [1.162, 1.402, 23.606], [5.268, 3.15, 23.183], [3.035, 3.202, 17.887], [1.166, 4.898, 23.604], [10.595, 4.969, 19.525], [3.975, 8.401, 23.547], [4.066, 9.974, 19.523], [10.517, 3.151, 23.181], [6.771, 8.36, 18.261], [5.33, 4.969, 19.733], [7.024, 1.394, 18.166], [6.742, 10.149, 21.785], [9.265, 6.652, 21.596], [6.511, 8.598, 16.304], [2.16, 1.416, 16.139], [4.46, 2.681, 15.95], [5.081, 6.55, 15.624], [2.247, 4.642, 13.621], [2.846, 6.804, 17.818], [8.886, 5.616, 14.885], [8.307, 3.197, 15.717], [5.544, 6.608, 17.932], [0.672, 10.614, 15.474], [10.591, 6.725, 17.509], [7.691, 10.162, 15.475], [8.55, 0.88, 12.617], [3.821, 4.659, 14.835], [4.455, 8.512, 12.193], [9.364, 1.329, 15.381], [6.486, 8.049, 12.008], [1.554, 4.896, 17.844], [5.685, 10.489, 18.504]]}, "run_times": ["melt and quench of 2 cells with the learned potential PET-MAD, 64 runs (163 atoms): 2,223 to 6,086 s each on 4 vCPUs (AMD EPYC, Intel Xeon).", "r²SCAN relaxation, 128 runs (163 atoms): 107 to 1,267 s each on 16 vCPUs (AMD EPYC, Intel Xeon).", "HSE06 single point, 4 runs (163 atoms): 440 to 743 s each on 16 vCPUs (AMD EPYC)."]}